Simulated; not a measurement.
{"formula": "InSn2Se3", "space_group": "I4/mmm", "property": "relaxed structure and formation energy", "method": {"name": "r²SCAN+rVV10", "program": "dft"}, "notes": ["A learned potential took the relaxation's first steps, and DFT finished it. No distortion of lower symmetry was looked for, except any that an order of spins or orbitals brings, so the crystal may be unstable against one.", "The values with spin–orbit coupling rest on a further run, with no atom moved. All the others leave it out.", "The hull is built from a list of measured and predicted phases of these elements, in the same method. Most of those were relaxed by a learned potential and then loosely by DFT, which in a few left the potential's cell as it was.", "The states at the Fermi level are averaged over about 0.1 eV.", "A label such as Se1 counts that element's sites, in the structure's order.", "The formation energy is relative to fcc In, grey Sn and trigonal Se.", "Our list of phases has no other structure of this formula, so none was compared."], "structure": {"cell": {"a": 4.191, "c": 17.885}, "sites": [["In", "2a", 0, 0, 0], ["Sn", "4e", 0, 0, 0.3333], ["Se", "2b", 0, 0, 0.5], ["Se", "4e", 0, 0, 0.165]], "relaxed_in": "r²SCAN+rVV10", "before_relaxation": {"source": "a calculated one from the Alexandria database", "space_group": "I4/mmm", "cell": {"a": 4.238, "c": 18.201}, "sites": [["In", "2a", 0, 0, 0], ["Sn", "4e", 0, 0, 0.3329], ["Se", "2b", 0, 0, 0.5], ["Se", "4e", 0, 0, 0.1668]]}}, "values": {"formation_energy_eV_per_atom": -0.465, "energy_above_hull_meV_per_atom": 72, "cohesive_energy_eV_per_atom": 3.41, "band_gap_eV": 0.0, "states_at_fermi_level_per_eV_per_atom": 0.23, "unenhanced_sommerfeld_coefficient_mJ_per_K2_per_mol_of_atoms": 0.53, "density_g_per_cm3": 6.23, "volume_Å3_per_atom": 26.18, "magnetic_order": "none", "formation_energy_with_spin_orbit_eV_per_atom": -0.457, "band_gap_with_spin_orbit_eV": 0.0, "states_at_fermi_level_with_spin_orbit_per_eV_per_atom": 0.23, "dimensions_of_bonding": 3, "is_polar": false, "nearest_neighbours_Å": {"In–Se": 2.95, "Sn–Se": 2.96}, "neighbours": {"In": "6 Se (2 at 2.95 and 4 at 2.96 Å) [InSe₆ octahedron]", "Sn": "6 Se (4 at 2.96, 1 at 2.98 and 1 at 3.01 Å) [SnSe₆ octahedron]", "Se1": "4 In at 2.96 Å and 2 Sn at 2.98 Å", "Se2": "1 In at 2.95 Å and 5 Sn (4 at 2.96 and 1 at 3.01 Å)"}, "lowest_mixture_of_other_formulas": [{"formula": "SnSe", "space_group": "Pnma", "share_of_atoms": 0.667, "formation_energy_eV_per_atom": -0.478, "structure_is_from": "the Materials Project"}, {"formula": "InSe", "space_group": "R3m", "share_of_atoms": 0.333, "formation_energy_eV_per_atom": -0.654, "structure_is_from": "the Materials Project"}], "energy_above_that_mixture_meV_per_atom": 72}, "notes_on_the_results": {"notes": ["Through its 6 Se, In shares edges with 4 In and 8 Sn, and corners with 4 In (In–Se–In 180°) and 2 Sn. Through its 6 Se, Sn shares edges with 4 In and 8 Sn, and corners with 1 In and 5 Sn (Sn–Se–Sn 179 to 180°).", "No lower state came from starting with parallel or opposed spins."], "on_the_method": {"known_error": "On compounds with a large volume per atom in our tests, it missed measured formation enthalpies by 0.06 eV per atom and volumes by 1.7% on average. Its competing phases and elements may have used any of our builds. Put on one zero, their energies agreed within 0.13 meV per atom in nine of ten, but about one magnetic run in fifty ended in another state."}}, "run_times": {"relaxation_and_ground_state": ["The learned potential PET-MAD, first guess at the structure, which DFT may not use (6 atoms): 9 s on 4 vCPUs (AMD EPYC).", "r²SCAN+rVV10 single point, 7 runs: from 8 s (6 atoms, 243 k-points, light settings) to 21 s (12 atoms, 100 k-points, spin-polarised, light settings) on 4 vCPUs (Intel Xeon), summing to 92 s.", "r²SCAN+rVV10 single point, 2 runs (12 atoms, 100 k-points, spin-polarised, light settings): 10 to 14 s each on 16 vCPUs (Intel Xeon).", "r²SCAN+rVV10 relaxation (6 atoms, 243 k-points, 6 steps): 21 s on 4 vCPUs (Intel Xeon).", "r²SCAN+rVV10 relaxation (6 atoms, 576 k-points, 5 steps): 11 s on 16 vCPUs (Intel Xeon).", "r²SCAN+rVV10 single point with band energies (6 atoms, 400 k-points, bands at 157 k-points): 11 s on 16 vCPUs (Intel Xeon).", "r²SCAN+rVV10 single point with density of states (6 atoms, 147 k-points, 1,176-point k-mesh for the density of states): 24 s on 4 vCPUs (Intel Xeon).", "r²SCAN+rVV10+SOC single point with density of states (6 atoms, 147 k-points, 1,176-point k-mesh for the density of states): 14 s on 16 vCPUs (Intel Xeon).", "Together these used 26 vCPU-minutes."]}}